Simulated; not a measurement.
{"formula": "Bi3ScO7", "space_group": "C222_1", "property": "dielectric response", "method": {"name": "r²SCAN perturbation theory, at 0 K", "program": "dft", "known_error": "In our tests against measurements, in r²SCAN, electronic permittivities were typically 5% off (81 crystals)."}, "notes": ["HSE06, or a U, can also open a gap in a crystal that is really a metal, and an insulator's response then doesn't apply to it.", "The remaining notes are on the crystal's structure and ground state.", "The ground state's two gaps alone don't show whether spin–orbit coupling has inverted the bands."], "caution": "The crystal's structure or ground state is in some doubt; see the notes after the results.", "values": {"static_permittivity": null, "electronic_permittivity": null, "ionic_permittivity": null, "refractive_index": null, "principal_refractive_indices": null, "birefringence": null, "reflectance_below_the_gap": null, "electronic_polarisability_Å3_per_formula_unit": null, "static_permittivity_tensor": null, "electronic_permittivity_tensor": null, "born_charges_e": null, "infrared_active_frequencies_cm-1": null, "permittivity_that_each_adds": null, "other_optical_frequencies_cm-1": null, "highest_polar_longitudinal_frequency_cm-1": null}, "structure": {"cell": {"a": 7.759, "b": 10.566, "c": 7.603}, "sites": [["Bi", "4a", 0.0443, 0, 0], ["Bi", "8c", 0.231, 0.2663, 0.7655], ["Sc", "4a", 0.5089, 0, 0], ["O", "4b", 0, 0.148, 0.25], ["O", "4b", 0, 0.5857, 0.25], ["O", "4b", 0, 0.8496, 0.25], ["O", "8c", 0.1937, 0.3584, 0.0417], ["O", "8c", 0.2146, 0.386, 0.445]], "relaxed_in": "r²SCAN", "starting_structure": "a calculated one from the Alexandria database"}, "ground_state": {"method": "r²SCAN", "program": "dft", "energy_above_hull_meV_per_atom": 91, "magnetic_order": "none"}, "notes_on_the_results": {"notes": ["No permittivity is given. In r²SCAN the crystal has no gap, so it screens a steady field completely.", "The crystal has no gap in r²SCAN, and a separate run found one of 0.10 eV in HSE06. Band gap in HSE06, with spin–orbit coupling: 0.12 eV, against 0.10 eV without it. With it the least direct gap is 0.32 eV.", "The remaining notes are on the crystal's structure and ground state.", "The ground state's bands, in r²SCAN, touch or overlap only slightly, and that functional can close a real gap."]}}